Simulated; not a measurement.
{"material": "amorphous SiO₂/largely crystalline HfO₂ with an oxide layer of 75% Al and 25% Ge", "family": "dipole layers between amorphous silica and largely crystalline hafnia", "design": {"dopant": "Ge", "codopant": "Al", "share": 75}, "added_cations_1e14_per_cm2": {"Al": 5.44, "Ge": 1.81}, "method": "Learned potentials made this structure. NEP89 quenched the two films, and PET-MAD relaxed them, and then, with every mass set to 25 u, melted the middle of the stack at 5000 K, held it at 3200 K for 4.5 ps, cooled it to 1400 K in 9 ps and then to 100 K, and relaxed it. r²SCAN at 500 eV (PAW, Γ point, dipole correction) then relaxed it for up to 12 steps, towards 0.12 eV/Å. Atoms tagged 0 stayed where the potentials put them, and those tagged 2 moved as one body. The undoped stacks' and crystalline oxides' values were calculated beforehand in the DFT code, with the same PAW files. A threshold shift is the vacuum step of a blank, which is the same stack with a layer of HfO₂, less this stack's.", "check_against_measurements": "This method missed its check: for six elements, differences between mean shifts were 0.32 V off, where 0.25 was allowed and predicting no change gives 0.44. That supports a large change's direction, and not its size. The other quantities are unchecked. Measured with Al alone, in other stacks: +40 mV for each 10¹⁴/cm² (Suarez-Segovia et al., IEEE Electron Device Letters), and +0.12 V for 0.56 nm of its oxide (Zheng et al., IEEE Transactions on Electron Devices, 2022). No measured shift was compared for Ge.", "limits": "There is no silicon channel, gate metal or fixed charge, and the layer was put at the interface by hand. The potentials have no explicit long-range electrostatics. PET-MAD's energies favour large dipoles more than r²SCAN's do, so it probably exaggerates differences between layers. The slab's free faces can set its gap. The melt's height is fixed by an assumed volume for each oxide, which the added thickness mostly repeats.", "note": "This is one small glass. Its step scatters from glass to glass by 0.6 to 1.2 V, depending on the layer, so only the mean of many is a prediction. A state's shares are as the DFT code divides it among the atoms, and another division would give other shares.", "zero_of_the_shifts": "The blank only adds HfO₂ to HfO₂, which should shift nothing, yet its vacuum step lies 0.26 ± 0.05 V from that of the stack with no layer, for an unknown cause. So the zero of these shifts is unsure by about that much, and those from the blank were mostly more negative than the measured ones.", "threshold_shift_of_all_cells_V": {"mean": 0.224, "standard_error": 0.083, "cells": 125, "mean_from_the_stack_with_no_layer": 0.476}, "r2SCAN": {"vacuum_step_hafnia_less_silica_eV": -1.28, "slab_gap_eV": 4.318, "highest_filled_state_shares": {"O": 0.94, "Si": 0.0, "Hf": 0.05, "Al": 0.01, "Ge": 0.0}, "lowest_empty_state_shares": {"O": 0.4, "Si": 0.0, "Hf": 0.59, "Al": 0.0, "Ge": 0.01}, "threshold_shift_V": 0.264, "largest_force_left_eV_per_angstrom": 0.061, "dopants": {"Al": {"effective_coordination_number": 3.67, "oxygen_bond_angstrom": 1.746, "share_of_its_oxygens_on_Si": 0.37, "share_of_its_oxygens_on_Hf": 0.47}, "Ge": {"effective_coordination_number": 3.9, "oxygen_bond_angstrom": 1.763, "share_of_its_oxygens_on_Si": 0.43, "share_of_its_oxygens_on_Hf": 0.29}}, "Si_O_Si_bridges": 42, "oxygens_on_one_Si": 12, "O_O_bonds": 0}, "structure_from_the_learned_potentials": {"cell_angstrom": [10.5, 10.5, 29.0], "elements": "O Si O O O Si Si Si Si O O Si O O O O Si O O O O O O Si O Si O O O O O Si O O O O Si O O Si O O Si O Si Si O O O Si Si Si Si O Si Si O Si O O O Si Si O O O O O O O O O O Hf O O O Hf Hf Hf O O O Hf O O O O Hf Hf Hf Hf O Hf Hf O O O O O Hf Hf O O O Hf Hf Hf O O O O O O O Hf O O O O O O O Hf O O Hf Hf Hf O O Hf O O O O Hf O O O O O O Hf O O Al Al O O Al O O Al O Al O Al O O Ge Ge O O O", "tags": "100111011111110000011000110101110111101010111000010100011101000001110001222211122121211111112122112221212221222211121112211212122111221122112212111111111111111111111", "positions_angstrom": [[2.467, 9.64, 12.38], [4.524, 10.298, 6.024], [1.972, 4.996, 6.57], [3.376, 0.081, 10.032], [2.284, 5.16, 10.993], [4.267, 3.054, 12.263], [3.104, 3.962, 7.141], [0.844, 9.118, 12.145], [5.374, 7.612, 10.835], [0.845, 8.538, 10.621], [8.438, 6.123, 12.976], [0.267, 1.596, 12.243], [4.136, 1.424, 12.243], [7.652, 2.236, 9.415], [4.598, 0.019, 7.662], [3.506, 0.895, 5.361], [0.924, 6.164, 7.036], [7.426, 4.479, 6.418], [9.435, 8.549, 8.734], [2.831, 6.597, 13.132], [8.281, 8.678, 12.458], [1.912, 10.171, 6.966], [0.801, 6.593, 8.605], [9.848, 1.529, 6.369], [0.324, 8.246, 13.36], [8.272, 7.217, 11.772], [3.828, 8.836, 5.8], [7.231, 1.595, 11.845], [4.62, 3.964, 6.473], [7.009, 5.378, 15.236], [4.512, 6.331, 10.276], [10.409, 7.579, 9.624], [3.237, 8.404, 8.319], [5.696, 3.453, 13.062], [4.867, 8.2, 12.241], [9.866, 6.816, 18.672], [2.983, 0.528, 11.522], [7.57, 10.186, 7.618], [8.208, 3.262, 13.595], [2.565, 8.672, 6.844], [10.413, 10.486, 12.385], [9.697, 3.078, 6.775], [7.2, 3.145, 12.38], [6.889, 7.06, 10.94], [3.664, 9.722, 16.136], [2.15, 1.126, 6.244], [9.974, 0.565, 7.682], [9.91, 5.659, 6.652], [6.497, 2.114, 7.005], [3.648, 4.976, 10.117], [7.138, 0.727, 6.434], [8.321, 1.435, 10.637], [8.919, 4.444, 7.123], [8.658, 4.427, 8.742], [4.135, 9.626, 8.947], [7.39, 3.836, 9.522], [5.31, 8.839, 9.739], [2.282, 5.2, 12.631], [6.092, 4.233, 8.62], [9.672, 2.167, 11.192], [2.488, 2.455, 7.14], [8.942, 10.105, 8.5], [6.124, 3.7, 7.076], [1.508, 7.546, 6.362], [8.492, 1.073, 5.589], [7.334, 4.156, 11.112], [8.677, 0.003, 10.048], [9.449, 6.826, 10.688], [3.309, 4.565, 8.606], [6.03, 0.002, 5.488], [0.724, 1.404, 5.512], [4.419, 3.666, 10.78], [3.672, 2.69, 21.821], [5.422, 3.806, 22.102], [0.175, 5.216, 21.62], [5.415, 5.177, 23.571], [5.377, 3.984, 19.981], [7.143, 0.024, 19.44], [8.817, 7.983, 17.588], [7.175, 1.223, 23.212], [7.172, 10.467, 21.63], [8.818, 1.279, 19.453], [1.921, 10.427, 23.584], [5.337, 2.573, 18.485], [7.169, 7.94, 21.813], [5.441, 9.188, 19.935], [1.884, 9.739, 19.887], [10.224, 9.485, 17.67], [5.573, 7.806, 18.364], [3.738, 10.432, 19.464], [3.555, 5.489, 19.467], [1.936, 3.098, 17.858], [3.66, 5.217, 21.62], [8.938, 2.834, 18.164], [8.925, 3.805, 22.105], [8.918, 5.18, 23.572], [0.195, 2.316, 13.678], [3.399, 1.602, 18.465], [8.927, 10.428, 23.582], [5.422, 10.428, 23.585], [5.419, 9.058, 22.112], [7.052, 5.202, 19.524], [3.669, 10.466, 21.628], [1.619, 3.277, 15.854], [0.174, 2.69, 21.823], [3.665, 6.468, 23.206], [1.922, 3.808, 22.109], [10.493, 10.438, 19.481], [0.174, 10.468, 21.624], [0.168, 7.942, 21.816], [5.426, 2.37, 23.632], [1.914, 7.621, 23.635], [8.865, 4.302, 19.965], [5.383, 6.514, 19.88], [5.472, 1.187, 19.921], [3.673, 1.221, 23.212], [9.175, 2.351, 16.295], [3.977, 3.894, 17.753], [7.272, 6.633, 18.097], [1.925, 2.37, 23.639], [5.42, 7.618, 23.634], [3.126, 3.834, 13.047], [7.156, 9.144, 17.871], [7.167, 6.471, 23.201], [4.324, 4.817, 15.235], [7.165, 5.216, 21.616], [9.182, 9.27, 14.17], [8.92, 9.058, 22.108], [0.174, 1.219, 23.212], [10.308, 10.475, 15.132], [3.636, 8.527, 15.046], [0.494, 5.464, 19.47], [7.176, 2.691, 21.818], [8.915, 7.62, 23.633], [2.053, 5.275, 17.708], [2.078, 3.905, 19.914], [1.918, 9.058, 22.109], [3.668, 7.941, 21.822], [9.789, 4.889, 15.377], [2.257, 10.402, 16.378], [1.919, 5.178, 23.582], [8.923, 2.371, 23.639], [8.86, 9.258, 19.95], [0.168, 6.472, 23.206], [7.699, 0.35, 14.869], [4.78, 0.26, 15.643], [3.579, 8.111, 13.378], [6.334, 0.818, 15.945], [1.714, 1.542, 11.506], [4.252, 6.541, 17.623], [8.184, 2.11, 14.927], [2.053, 6.62, 19.955], [6.454, 2.552, 15.473], [0.601, 0.191, 16.62], [0.619, 1.351, 18.05], [5.844, 4.132, 14.921], [6.635, 1.134, 17.685], [3.535, 5.28, 16.651], [7.089, 3.722, 18.119], [0.851, 4.898, 13.295], [8.538, 5.91, 14.697], [0.505, 3.816, 14.633], [8.806, 7.614, 15.48], [0.076, 3.9, 18.191], [4.161, 9.292, 17.706]]}, "structure_after_r2SCAN": {"cell_angstrom": [10.5, 10.5, 29.0], "elements": "O Si O O O Si Si Si Si O O Si O O O O Si O O O O O O Si O Si O O O O O Si O O O O Si O O Si O O Si O Si Si O O O Si Si Si Si O Si Si O Si O O O Si Si O O O O O O O O O O Hf O O O Hf Hf Hf O O O Hf O O O O Hf Hf Hf Hf O Hf Hf O O O O O Hf Hf O O O Hf Hf Hf O O O O O O O Hf O O O O O O O Hf O O Hf Hf Hf O O Hf O O O O Hf O O O O O O Hf O O Al Al O O Al O O Al O Al O Al O O Ge Ge O O O", "tags": "100111011111110000011000110101110111101010111000010100011101000001110001222211122121211111112122112221212221222211121112211212122111221122112212111111111111111111111", "positions_angstrom": [[2.484, 9.576, 12.369], [4.524, 10.298, 6.024], [1.972, 4.996, 6.57], [3.373, 0.063, 10.03], [2.269, 5.106, 10.965], [4.266, 2.993, 12.232], [3.104, 3.962, 7.141], [0.864, 9.054, 12.114], [5.4, 7.567, 10.764], [0.873, 8.507, 10.583], [8.463, 6.057, 12.928], [0.255, 1.51, 12.206], [4.161, 1.363, 12.227], [7.656, 2.231, 9.394], [4.598, 0.019, 7.662], [3.506, 0.895, 5.361], [0.924, 6.164, 7.036], [7.426, 4.479, 6.418], [9.435, 8.549, 8.734], [2.804, 6.487, 13.108], [8.287, 8.61, 12.404], [1.912, 10.171, 6.966], [0.801, 6.593, 8.605], [9.848, 1.529, 6.369], [0.342, 8.143, 13.294], [8.282, 7.152, 11.726], [3.828, 8.836, 5.8], [7.24, 1.581, 11.817], [4.62, 3.964, 6.473], [7.01, 5.294, 15.157], [4.515, 6.297, 10.232], [10.41, 7.57, 9.608], [3.237, 8.404, 8.319], [5.693, 3.394, 13.019], [4.886, 8.124, 12.174], [9.87, 6.432, 18.652], [2.991, 0.472, 11.535], [7.57, 10.186, 7.618], [8.206, 3.27, 13.541], [2.565, 8.672, 6.844], [10.423, 10.406, 12.329], [9.697, 3.078, 6.775], [7.193, 3.131, 12.337], [6.908, 6.997, 10.875], [3.82, 9.521, 16.018], [2.15, 1.126, 6.244], [9.974, 0.565, 7.682], [9.91, 5.659, 6.652], [6.497, 2.114, 7.005], [3.649, 4.946, 10.115], [7.138, 0.727, 6.434], [8.323, 1.422, 10.61], [8.919, 4.444, 7.123], [8.658, 4.427, 8.742], [4.135, 9.626, 8.947], [7.391, 3.829, 9.506], [5.327, 8.817, 9.697], [2.245, 5.094, 12.601], [6.092, 4.233, 8.62], [9.696, 2.12, 11.142], [2.488, 2.455, 7.14], [8.942, 10.105, 8.5], [6.124, 3.7, 7.076], [1.508, 7.546, 6.362], [8.492, 1.073, 5.589], [7.324, 4.152, 11.088], [8.651, -0.019, 10.042], [9.468, 6.783, 10.654], [3.309, 4.565, 8.606], [6.03, 0.002, 5.488], [0.724, 1.404, 5.512], [4.419, 3.627, 10.758], [3.798, 2.328, 21.655], [5.549, 3.445, 21.936], [0.302, 4.855, 21.454], [5.542, 4.816, 23.405], [5.501, 3.672, 19.819], [7.25, -0.262, 19.274], [8.932, 7.737, 17.611], [7.301, 0.862, 23.046], [7.299, 10.105, 21.464], [8.946, 0.936, 19.292], [2.047, 10.066, 23.418], [5.445, 2.307, 18.309], [7.296, 7.579, 21.647], [5.557, 8.882, 19.785], [2.024, 9.438, 19.725], [10.456, 9.113, 17.545], [5.672, 7.507, 18.213], [3.866, 10.152, 19.316], [3.678, 5.184, 19.337], [2.044, 2.786, 17.711], [3.787, 4.856, 21.455], [9.023, 2.544, 18.048], [9.052, 3.444, 21.939], [9.045, 4.818, 23.406], [0.083, 2.187, 13.657], [3.523, 1.315, 18.306], [9.054, 10.066, 23.416], [5.549, 10.066, 23.419], [5.546, 8.696, 21.946], [7.18, 4.912, 19.367], [3.796, 10.104, 21.462], [1.684, 3.099, 15.727], [0.301, 2.329, 21.657], [3.792, 6.107, 23.04], [2.049, 3.446, 21.943], [10.632, 10.12, 19.323], [0.3, 10.106, 21.458], [0.295, 7.58, 21.65], [5.552, 2.009, 23.466], [2.041, 7.259, 23.47], [8.946, 3.907, 19.814], [5.5, 6.21, 19.734], [5.596, 0.9, 19.738], [3.8, 0.859, 23.046], [9.276, 2.251, 16.142], [4.072, 3.64, 17.595], [7.364, 6.368, 17.965], [2.052, 2.008, 23.473], [5.547, 7.256, 23.468], [3.092, 3.731, 12.996], [7.24, 8.884, 17.718], [7.294, 6.109, 23.035], [4.353, 4.651, 15.115], [7.292, 4.855, 21.45], [9.186, 9.11, 14.14], [9.047, 8.697, 21.942], [0.301, 0.857, 23.046], [10.352, 10.279, 15.085], [3.833, 8.31, 14.964], [0.63, 5.141, 19.326], [7.303, 2.33, 21.652], [9.042, 7.258, 23.467], [2.115, 4.994, 17.615], [2.216, 3.569, 19.761], [2.045, 8.697, 21.943], [3.794, 7.579, 21.656], [9.817, 4.804, 15.351], [2.396, 10.179, 16.179], [2.046, 4.817, 23.416], [9.05, 2.009, 23.473], [8.985, 8.89, 19.72], [0.295, 6.11, 23.04], [7.793, 0.264, 14.69], [4.896, 0.105, 15.551], [3.624, 7.961, 13.307], [6.453, 0.673, 15.787], [1.727, 1.49, 11.527], [4.29, 6.299, 17.508], [8.281, 2.02, 14.783], [2.172, 6.303, 19.842], [6.524, 2.417, 15.378], [0.752, -0.142, 16.5], [0.749, 1.025, 17.903], [5.894, 4.004, 14.86], [6.818, 0.906, 17.527], [3.557, 5.046, 16.537], [7.188, 3.476, 17.952], [0.823, 4.75, 13.259], [8.557, 5.801, 14.644], [0.48, 3.671, 14.612], [8.849, 7.47, 15.451], [0.197, 3.546, 18.094], [4.295, 9.059, 17.566]]}, "run_times": ["melt and quench of 2 cells with the learned potential PET-MAD, 64 runs (165 atoms): 2,256 to 6,742 s each on 4 vCPUs (AMD EPYC, Intel Xeon).", "r²SCAN relaxation, 128 runs (165 atoms): 96 to 715 s each on 16 vCPUs (AMD EPYC, Intel Xeon).", "HSE06 single point, 4 runs (165 atoms): 383 to 537 s each on 16 vCPUs (AMD EPYC)."]}